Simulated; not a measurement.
{"material": "Al0.75Sc0.25N with Y on 16.7% of the cation sites, stress-free", "series": ["Wurtzites with 8 Y on cation sites, in a cell of 48 formula units, stress-free: the host changes", "Al0.75Sc0.25N with 8 X on cation sites, in a cell of 48 formula units, stress-free: the element X changes", "Al0.75Sc0.25N with n Y on cation sites, in a cell of 48 formula units, stress-free: the number n changes"], "method": "Plane-wave PAW DFT in our DFT code, with static nuclei, in a neutral periodic cell of 48 formula units, Al28Sc12Y8N48. Structures were searched with the learned potential PET-MAD, which also proposed the steps, and relaxed on r²SCAN+rVV10's forces at the k-point (¼, ¼, ¼). Values in r²SCAN, PBEsol and LDA are each relaxed again in that functional, on its own lattice, and HSE06's are single points on the r²SCAN+rVV10 structures. Energies, gaps and charges are taken on four k-points that include Γ, after a search for lower electronic states, which also tries spin in the main method, and in the others if the gap is narrow. A gap is between the last filled and the first empty level there, a defect's included. The smooth cutoff is centred at 570 eV, or 510 eV in HSE06. The cell's size and c/a are free, and it keeps its hexagonal or cubic shape. The cations are in one fixed quasi-random arrangement. Coordinations are Hoppe's effective ones, with their weighted bond lengths. The layered structure is the wurtzite's own cell, relaxed with each column's mean buckling held at zero, so it needn't be a minimum. Rock salt and zinc blende have a quasi-random arrangement of their own. Two cells' levels are lined up by the mean electrostatic potential at their N atoms. There is no vibrational, surface or interface energy.", "known_errors": ["The checks against measurements give mean differences, for r²SCAN+rVV10 unless another method is named. Our marks were set beforehand. A value's is in brackets, and changes between compositions or stresses have to be within 50% of their size, with 80% going the right way.", "The lattice constant a, against AlScN and GaScN films: 0.8% off on 13 values (mark 1%); the changes are 31% off; 9 of 9 go the right way. This met our marks.", "The ratio c/a, against AlScN, AlBN, GaScN and ZnMgO films: 0.9% off on 20 values (mark 1.5%); the changes are 33% off; 12 of 12 go the right way. This met our marks.", "The HSE06 gap, against AlScN, AlBN, AlYN and ZnMgO films: 12% off on 13 values (mark 10%); the changes are 39% off; 7 of 8 go the right way. This missed our marks.", "The dopant's share past which rock salt is lower than wurtzite, against where it first appears in films: 33% off on 4 values (mark 25%). This missed our marks. It's 49% against 35 to 40% in AlScN, 37% against 58% in ZnMgO, and 19% against 30% in AlCrN.", "Other dopants weren't checked, nor the effects of vacancies or strain.", "VASP's r²SCAN+rVV10 differs by 1% on 7 energies (of 339 meV per formula unit on average).", "In undoped crystals, on 33 energies (of 350 meV per formula unit on average), the differences from the RPA are 3% for r²SCAN+rVV10, 5% for r²SCAN, 9% for PBEsol, 6% for LDA and 4% for HSE06.", "A doped cell's stress-free phases are searched twice, the second time harder. So a lower form may remain.", "Another quasi-random arrangement of the dopants changed 36 energies between phases by 5% on average, and 27 meV per formula unit at most."], "energy_over_the_wurtzite_phase_meV_per_formula_unit": {"layered hexagonal (held flat)": {"r²SCAN+rVV10": 117.3, "r²SCAN": 126.3, "PBEsol": 79.4, "LDA": 74.9, "HSE06": 112.4, "methods_agree_on_the_sign": "yes"}, "rock salt": {"r²SCAN+rVV10": 146.7, "r²SCAN": 190.5, "PBEsol": 74.1, "LDA": 56.7, "HSE06": 159.5, "methods_agree_on_the_sign": "yes"}, "zinc blende": {"r²SCAN+rVV10": 127.2, "r²SCAN": 125.7, "PBEsol": 119.7, "LDA": 123.8, "HSE06": 131.4, "methods_agree_on_the_sign": "yes"}}, "lowest_of_these": {"r²SCAN+rVV10": "wurtzite", "r²SCAN": "wurtzite", "PBEsol": "wurtzite", "LDA": "wurtzite", "HSE06": "wurtzite"}, "changes": {"from": "AlN with Sc on 25% of the cation sites, stress-free", "the layered hexagonal (held flat) phase's energy over the wurtzite phase's, in meV per formula unit": {"r²SCAN+rVV10": 5.7, "r²SCAN": 4.0, "PBEsol": 4.6, "LDA": 8.5, "HSE06": 2.7, "methods_agree_on_the_sign": "yes"}, "the rock salt phase's energy over the wurtzite phase's, in meV per formula unit": {"r²SCAN+rVV10": -11.0, "r²SCAN": -11.9, "PBEsol": -0.4, "LDA": 3.3, "HSE06": -0.8, "methods_agree_on_the_sign": "no"}, "the zinc blende phase's energy over the wurtzite phase's, in meV per formula unit": {"r²SCAN+rVV10": 27.4, "r²SCAN": 26.8, "PBEsol": 26.3, "LDA": 27.3, "HSE06": 27.7, "methods_agree_on_the_sign": "yes"}, "the wurtzite phase's gap, in eV": {"r²SCAN+rVV10": -0.59, "r²SCAN": -0.59, "PBEsol": -0.55, "LDA": -0.56, "HSE06": -0.64, "methods_agree_on_the_sign": "yes"}, "the wurtzite phase's last filled and first empty levels, in eV": {"HSE06": [0.25, -0.39]}}, "phases": {"wurtzite": {"search": "PET-MAD relaxed 51 starts, of which 51 kept this phase, and r²SCAN+rVV10 refined 2.", "r²SCAN+rVV10": {"a_A": 3.352, "c_A": 5.059, "c_over_a": 1.509, "mean_u": 0.4, "least_and_most_buckling_of_a_column_A": [0.27, 0.67], "volume_per_cation_site_A3": 24.6, "by_element": {"Al": {"coordination": 3.9, "bond_A": 1.917, "bader_charge_e": 2.48}, "Y": {"coordination": 4.1, "bond_A": 2.218, "bader_charge_e": 1.97}, "Sc": {"coordination": 4.0, "bond_A": 2.096, "bader_charge_e": 1.88}, "N": {"coordination": 3.6, "bond_A": 1.972, "bader_charge_e": -2.25}}}, "r²SCAN": {"a_A": 3.354, "c_A": 5.079}, "PBEsol": {"a_A": 3.358, "c_A": 5.026}, "LDA": {"a_A": 3.335, "c_A": 4.97}, "gap_eV": {"r²SCAN+rVV10": 3.34, "r²SCAN": 3.38, "PBEsol": 2.88, "LDA": 2.84, "HSE06": 4.17}}, "layered hexagonal (held flat)": {"r²SCAN+rVV10": {"a_A": 3.509, "c_A": 4.439, "c_over_a": 1.265, "mean_u": 0.5, "least_and_most_buckling_of_a_column_A": [0.0, 0.0], "volume_per_cation_site_A3": 23.67, "by_element": {"Al": {"coordination": 4.2, "bond_A": 1.983, "bader_charge_e": 2.49}, "Y": {"coordination": 4.8, "bond_A": 2.24, "bader_charge_e": 1.96}, "Sc": {"coordination": 4.8, "bond_A": 2.127, "bader_charge_e": 1.89}, "N": {"coordination": 4.2, "bond_A": 2.042, "bader_charge_e": -2.25}}}, "r²SCAN": {"a_A": 3.514, "c_A": 4.448}, "PBEsol": {"a_A": 3.513, "c_A": 4.417}, "LDA": {"a_A": 3.486, "c_A": 4.377}, "gap_eV": {"r²SCAN+rVV10": 1.76, "r²SCAN": 1.79, "PBEsol": 1.35, "LDA": 1.28, "HSE06": 2.51}, "last_filled_and_first_empty_levels'_shifts_from_the_wurtzite_phase_eV": {"HSE06": [1.12, -0.54]}}, "rock salt": {"search": "PET-MAD relaxed 51 starts, of which 51 kept this phase, and r²SCAN+rVV10 refined 3.", "r²SCAN+rVV10": {"a_A": 4.344, "volume_per_cation_site_A3": 20.5, "by_element": {"Al": {"coordination": 5.5, "bond_A": 2.079, "bader_charge_e": 2.51}, "Sc": {"coordination": 5.8, "bond_A": 2.198, "bader_charge_e": 1.89}, "Y": {"coordination": 5.8, "bond_A": 2.293, "bader_charge_e": 1.96}, "N": {"coordination": 5.4, "bond_A": 2.132, "bader_charge_e": -2.26}}}, "r²SCAN": {"a_A": 4.352}, "PBEsol": {"a_A": 4.338}, "LDA": {"a_A": 4.302}, "gap_eV": {"r²SCAN+rVV10": 1.31, "r²SCAN": 1.35, "PBEsol": 0.84, "LDA": 0.77, "HSE06": 2.02}, "last_filled_and_first_empty_levels'_shifts_from_the_wurtzite_phase_eV": {"HSE06": [0.97, -1.18]}}, "zinc blende": {"search": "PET-MAD relaxed 51 starts, of which 51 kept this phase, and r²SCAN+rVV10 refined 2.", "r²SCAN+rVV10": {"a_A": 4.632, "volume_per_cation_site_A3": 24.84, "by_element": {"Al": {"coordination": 4.0, "bond_A": 1.924, "bader_charge_e": 2.48}, "Sc": {"coordination": 4.0, "bond_A": 2.079, "bader_charge_e": 1.85}, "Y": {"coordination": 4.0, "bond_A": 2.218, "bader_charge_e": 1.94}, "N": {"coordination": 3.7, "bond_A": 1.981, "bader_charge_e": -2.23}}}, "r²SCAN": {"a_A": 4.639}, "PBEsol": {"a_A": 4.63}, "LDA": {"a_A": 4.592}, "gap_eV": {"r²SCAN+rVV10": 2.93, "r²SCAN": 2.96, "PBEsol": 2.52, "LDA": 2.5, "HSE06": 3.7}, "last_filled_and_first_empty_levels'_shifts_from_the_wurtzite_phase_eV": {"HSE06": [-0.1, -0.57]}}}, "r²SCAN+rVV10_structure_of_the_wurtzite_phase": {"cell_A": [[10.055, 0.0, 0.0], [0.0, 11.61, 0.0], [0.0, 0.0, 10.117]], "fractional_positions": {"Al": "0.0018 0.0031 0.0048; 0.1622 0.2464 0.0155; 0.9932 0.1571 0.2492; 0.1674 0.4113 0.2459; 0.9944 0.0017 0.5022; 0.9970 0.1534 0.7556; 0.0025 0.4882 0.0119; 0.1596 0.9250 0.2574; 0.0081 0.5102 0.5034; 0.1614 0.7567 0.5113; 0.9971 0.6756 0.7597; 0.1585 0.9220 0.7491; 0.3435 0.1662 0.2580; 0.5027 0.4058 0.2637; 0.5144 0.2490 0.4991; 0.3340 0.4952 0.0197; 0.4964 0.7552 0.0084; 0.5024 0.9228 0.2523; 0.4917 0.7532 0.4998; 0.4912 0.9181 0.7594; 0.8445 0.2420 0.0047; 0.6681 0.1683 0.2468; 0.8335 0.2407 0.4994; 0.6748 0.1585 0.7602; 0.8321 0.7594 0.0116; 0.8333 0.9310 0.2478; 0.6640 0.4952 0.5032; 0.8454 0.9199 0.7652", "Y": "0.1623 0.2464 0.4794; 0.1708 0.4187 0.7594; 0.0076 0.6688 0.2325; 0.6668 0.0125 0.5070; 0.8456 0.4022 0.7298; 0.6684 0.4946 0.9936; 0.8355 0.7534 0.4897; 0.6656 0.6804 0.7494", "Sc": "0.1654 0.7565 0.9803; 0.3218 0.9993 0.0085; 0.4957 0.2490 0.9973; 0.3334 0.9892 0.4858; 0.3292 0.1591 0.7431; 0.4966 0.4082 0.7307; 0.3320 0.6799 0.2412; 0.3348 0.5098 0.4756; 0.3339 0.6723 0.7431; 0.6683 0.9972 0.9866; 0.8353 0.4018 0.2591; 0.6558 0.6696 0.2428", "N": "0.0025 0.0020 0.1921; 0.1675 0.2418 0.2128; 0.9777 0.1542 0.4340; 0.1552 0.4302 0.4364; 0.9984 0.9989 0.6937; 0.1474 0.2363 0.6989; 0.0024 0.1631 0.9493; 0.1702 0.4137 0.9818; 0.0066 0.4816 0.1960; 0.1769 0.7791 0.1806; 0.0218 0.6639 0.4500; 0.1456 0.9137 0.4462; 0.0066 0.5274 0.6902; 0.1540 0.7608 0.7107; 0.9840 0.6565 0.9612; 0.1511 0.9289 0.9347; 0.3310 0.0045 0.2218; 0.5008 0.2483 0.2034; 0.3621 0.1652 0.4472; 0.5113 0.4073 0.4547; 0.3283 0.9871 0.6991; 0.5190 0.2297 0.6901; 0.3170 0.1702 0.9519; 0.4747 0.4160 0.9384; 0.3389 0.4884 0.2142; 0.4963 0.7700 0.1923; 0.3247 0.6906 0.4537; 0.5041 0.9028 0.4356; 0.3401 0.5076 0.6771; 0.4896 0.7723 0.6849; 0.3453 0.6566 0.9628; 0.4870 0.9073 0.9451; 0.6626 0.0068 0.2036; 0.8357 0.2310 0.1902; 0.6727 0.1917 0.4300; 0.8409 0.4157 0.4737; 0.6675 0.9921 0.7374; 0.8338 0.2119 0.6840; 0.6815 0.1757 0.9445; 0.8588 0.3990 0.9552; 0.6580 0.4877 0.2120; 0.8237 0.7711 0.2038; 0.6407 0.6543 0.4574; 0.8450 0.9321 0.4323; 0.6639 0.4969 0.6971; 0.8537 0.7677 0.7092; 0.6660 0.6879 0.9751; 0.8514 0.9147 0.9534"}}, "run_times": ["one phase's search with PET-MAD, and its r²SCAN+rVV10 relaxations in our DFT code, 6 runs (96 atoms): 134 to 336 s each on 8 vCPUs (AMD EPYC, Intel Xeon).", "one route's r²SCAN+rVV10 relaxations and elastic bands in our DFT code, with starts and steps from PET-MAD (96 atoms): 736 s on 8 vCPUs (AMD EPYC).", "r²SCAN+rVV10 single points in our DFT code, with a search for lower electronic states and Bader charges (96 atoms): 1,482 s on 8 vCPUs (Intel Xeon).", "the phases, bands and saddle relaxed again in r²SCAN, in our DFT code, with steps from PET-MAD (96 atoms): 1,133 s on 8 vCPUs (Intel Xeon).", "r²SCAN single points in our DFT code, with a search for lower electronic states (96 atoms): 409 s on 8 vCPUs (Intel Xeon).", "the phases, bands and saddle relaxed again in PBEsol, in our DFT code, with steps from PET-MAD (96 atoms): 1,714 s on 8 vCPUs (Intel Xeon).", "PBEsol single points in our DFT code, with a search for lower electronic states (96 atoms): 410 s on 8 vCPUs (Intel Xeon).", "the phases, bands and saddle relaxed again in LDA, in our DFT code, with steps from PET-MAD (96 atoms): 1,014 s on 8 vCPUs (Intel Xeon).", "LDA single points in our DFT code, with a search for lower electronic states (96 atoms): 444 s on 8 vCPUs (Intel Xeon).", "HSE06 single points in our DFT code, with a search for lower electronic states (96 atoms): 1,312 s on 16 vCPUs (AMD EPYC)."]}